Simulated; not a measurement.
{"formula": "Cs2MnFe(CN)6", "space_group": "Fm-3m", "property": "phonon spectrum", "method": {"name": "harmonic phonons by finite displacements in r²SCAN", "program": "Our DFT code for the forces and phonopy 4.13 for the interpolation, with our own scripts for the force constants and sums", "known_error": "In our tests of r²SCAN, 11 of 136 crystals with a measured structure had an imaginary mode, and in 7 crystals whose lowest mode was at 20i to 73i cm⁻¹, VASP's lay within 9 cm⁻¹ of it."}, "notes": ["The force constants are from frozen waves at 3 distinct wavevectors, on a superlattice that is at least 14 Å across.", "The LO–TO splitting is from Born charges and ε∞ found by perturbation theory in our DFT code with PBEsol+U, on the crystal as relaxed in PBEsol+U, with a U of 3.5 eV on Fe and 3.9 eV on Mn, so the longitudinal modes and the highest frequency are less sure than the rest.", "The zone's boundary is listed only where a wave doubles the cell.", "The dispersion's lines are in the reciprocal axes of the conventional cell, and run from Γ up to the wave that doubles the primitive cell. A point with * is interpolated, which is least sure for the lowest branches, and can make a real mode imaginary. At ζ = 0 the longitudinal modes have their shift for that direction.", "A negative frequency is an imaginary one.", "The remaining notes are on the crystal's structure and ground state.", "r²SCAN can choose the wrong magnetic order, or give one to a crystal that really has none."], "caution": "Some of these results are doubtful; see the notes after them.", "structure": {"cell": {"a": 10.488}, "sites": [["Cs", "8c", 0.25, 0.25, 0.25], ["Mn", "4a", 0, 0, 0], ["Fe", "4b", 0.5, 0.5, 0.5], ["C", "24e", 0.3211, 0, 0], ["N", "24e", 0.2096, 0, 0]], "relaxed_in": "r²SCAN", "starting_structure": "a calculated one from the Materials Project"}, "values": {"has_imaginary_modes": true, "most_imaginary_frequency_cm-1": -36, "most_imaginary_at": "Γ", "highest_frequency_cm-1": 2183, "optical_frequencies_at_gamma_cm-1": [-36, -36, -36, 35, 35, 35, 40, 40, 40, 124, 124, 124, 175, 175, 175, 204, 204, 204, 210, 210, 210, 354, 354, 354, 463, 463, 472, 472, 472, 495, 498, 498, 498, 535, 535, 535, 624, 624, 624, 2111, 2111, 2111, 2122, 2122, 2183], "frequencies_at_zone_boundary_cm-1": {"X": [-34, 28, 28, 28, 36, 36, 51, 51, 52, 76, 85, 85, 126, 130, 130, 160, 160, 162, 170, 170, 196, 196, 199, 210, 354, 368, 368, 461, 463, 475, 475, 481, 495, 499, 500, 500, 533, 533, 536, 624, 624, 627, 2111, 2111, 2114, 2122, 2142, 2181], "L": [31, 31, 33, 33, 37, 39, 64, 64, 65, 91, 104, 104, 132, 132, 138, 138, 142, 160, 169, 169, 197, 197, 213, 219, 357, 360, 360, 466, 466, 477, 479, 479, 488, 498, 500, 500, 534, 534, 535, 622, 622, 630, 2105, 2105, 2127, 2127, 2133, 2182]}, "dispersion_cm-1": {"(ζ, 0, 0)": {"ζ = 0": [-36, -36, -36, 0, 0, 0, 35, 35, 35, 40, 40, 60, 124, 124, 124, 175, 175, 204, 204, 204, 207, 210, 210, 220, 354, 354, 354, 463, 463, 472, 472, 474, 495, 498, 498, 498, 535, 535, 535, 624, 624, 630, 2111, 2111, 2122, 2122, 2129, 2183], "ζ = 1/2*": [-35, 22, 22, 32, 34, 34, 45, 46, 46, 53, 53, 120, 120, 123, 125, 158, 173, 173, 188, 188, 202, 205, 205, 207, 354, 360, 360, 463, 464, 474, 474, 482, 492, 499, 499, 499, 534, 534, 536, 624, 624, 628, 2111, 2111, 2115, 2122, 2138, 2182], "ζ = 1": [-34, 28, 28, 28, 36, 36, 51, 51, 52, 76, 85, 85, 126, 130, 130, 160, 160, 162, 170, 170, 196, 196, 199, 210, 354, 368, 368, 461, 463, 475, 475, 481, 495, 499, 500, 500, 533, 533, 536, 624, 624, 627, 2111, 2111, 2114, 2122, 2142, 2181]}, "(ζ, ζ, 0)": {"ζ = 0": [-36, -36, -36, 0, 0, 0, 35, 35, 35, 40, 40, 60, 124, 124, 124, 175, 175, 204, 204, 204, 207, 210, 210, 220, 354, 354, 354, 463, 463, 472, 472, 474, 495, 498, 498, 498, 535, 535, 535, 624, 624, 630, 2111, 2111, 2122, 2122, 2129, 2183], "ζ = 1/2*": [26, 31, 32, 33, 39, 42, 51, 53, 57, 64, 99, 117, 118, 125, 139, 145, 159, 168, 169, 183, 191, 197, 210, 211, 359, 359, 361, 464, 466, 476, 479, 479, 490, 499, 499, 501, 534, 534, 534, 622, 625, 628, 2105, 2112, 2117, 2127, 2137, 2182], "ζ = 1": [-34, 28, 28, 28, 36, 36, 51, 51, 52, 76, 85, 85, 126, 130, 130, 160, 160, 162, 170, 170, 196, 196, 199, 210, 354, 368, 368, 461, 463, 475, 475, 481, 495, 499, 500, 500, 533, 533, 536, 624, 624, 627, 2111, 2111, 2114, 2122, 2142, 2181]}, "(ζ, ζ, ζ)": {"ζ = 0": [-36, -36, -36, 0, 0, 0, 35, 35, 35, 40, 40, 60, 124, 124, 124, 175, 175, 204, 204, 204, 207, 210, 210, 220, 354, 354, 354, 463, 463, 472, 472, 474, 495, 498, 498, 498, 535, 535, 535, 624, 624, 630, 2111, 2111, 2122, 2122, 2129, 2183], "ζ = 1/4*": [26, 26, 26, 32, 32, 35, 35, 35, 39, 65, 65, 91, 112, 126, 126, 171, 171, 183, 183, 190, 203, 203, 212, 219, 356, 357, 357, 465, 465, 475, 475, 475, 492, 498, 499, 499, 535, 535, 535, 623, 623, 630, 2108, 2108, 2125, 2125, 2131, 2183], "ζ = 1/2": [31, 31, 33, 33, 37, 39, 64, 64, 65, 91, 104, 104, 132, 132, 138, 138, 142, 160, 169, 169, 197, 197, 213, 219, 357, 360, 360, 466, 466, 477, 479, 479, 488, 498, 500, 500, 534, 534, 535, 622, 622, 630, 2105, 2105, 2127, 2127, 2133, 2182]}}, "density_of_states": {"bin_width_cm-1": 200, "percent_of_modes": [44, 11, 25, 6, 0, 0, 0, 0, 0, 0, 12], "percent_imaginary": 0.7}, "mean_frequency_cm-1": null, "zero_point_energy_meV_per_atom": null, "vibrational_entropy_J_per_K_mol_atoms": null, "isochoric_heat_capacity_J_per_K_mol_atoms": null}, "ground_state": {"method": "r²SCAN", "program": "our DFT code", "energy_above_hull_meV_per_atom": 0, "magnetic_order": "ferromagnetic"}, "notes_on_the_results": {"notes": ["There are imaginary modes at 2 of the 3 wavevectors that were calculated. The lowest calculated mode is 36i cm⁻¹ at Γ. It has 77% of its kinetic energy on N and 23% on C. N moves furthest. So the crystal would distort at 0 K, unless zero-point motion prevents it. Heat can make such a structure stable, which harmonic phonons can't show.", "The optical frequencies at Γ are without the shift of the longitudinal modes, which takes none above the highest.", "The sums over the modes don't count as values, since they need every mode to be real. With every imaginary mode, which is 0.7% of all, taken as a real one of the same size, the sums over the zone give a mean frequency of 507 cm⁻¹, a zero-point energy of 94.2 meV per atom, and at 298 K an entropy of 26.9 and a heat capacity of 18.0 J/(K·mol of atoms). The lowest gap in the spectrum runs from 220 to 354 cm⁻¹.", "The forces are those of its calculated ferromagnetic order at 0 K.", "The remaining notes are on the crystal's structure and ground state.", "The spins lie 7.4 Å or more apart and hardly couple, so they would be paramagnetic at all but the lowest temperatures.", "Without a U, the gap in r²SCAN of a compound with moments on an open d shell can be several times too narrow."]}, "run_times": {"this_property": ["Our DFT code, r²SCAN single point (16 atoms, 4×4×4 k-mesh, spin-polarised): 17 s on 4 vCPUs (AMD EPYC).", "Our DFT code, r²SCAN single point, 18 runs (spin-polarised): from 15 s (16 atoms, 4×4×4 k-mesh) to 39 s (32 atoms, 32 k-points) on 16 vCPUs, summing to 8.3 min.", "Our DFT code, PBEsol+U single point, 2 runs (16 atoms, spin-polarised): 7 s (3×3×3 k-mesh) and 12 s (5×5×5 k-mesh) on 4 vCPUs (AMD EPYC).", "Our DFT code, PBEsol+U relaxation (16 atoms, 3×3×3 k-mesh, spin-polarised, 5 steps): 14 s on 4 vCPUs (AMD EPYC).", "Our DFT code, PBEsol+U single point with band energies, 2 runs (16 atoms, 5×5×5 k-mesh, spin-polarised): 13 s (bands at 8 k-points) and 19 s (bands at 22 k-points) on 4 vCPUs (AMD EPYC).", "Our DFT code, PBEsol+U DFPT permittivity and Born charges with their ground state (16 atoms, 3×3×3 k-mesh, further k-points of its own for the field's response, spin-polarised): 19 s on 16 vCPUs (AMD EPYC).", "phonopy, phonon spectrum and thermal properties from given force constants (16 atoms): 3 s on 4 vCPUs (AMD EPYC).", "phonopy, phonon density of states from given force constants (16 atoms): 2 s on 4 vCPUs (AMD EPYC).", "phonopy, phonon dispersion from given force constants (16 atoms): 2 s on 4 vCPUs (AMD EPYC).", "Together these used 2.4 vCPU-hours."]}}